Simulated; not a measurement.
{"formula": "BaNiAl4", "space_group": "Pmma", "property": "orbital make-up of the electronic states", "method": {"name": "r²SCAN, with Löwdin's projections of the states", "program": "our DFT code", "known_error": "In our tests on 61 crystals, our DFT code and VASP agreed within 0.05 eV on a centre and 1 point on a share nine times in ten, but another choice of orbitals often changes a share by 10 to 60% of itself, and typically moves a centre by 0.1 eV, or by 0.3 for an early metal's d and 0.7 for a metal's p."}, "notes": ["Our DFT code projects the states on free atoms' orbitals, made orthogonal by Löwdin's method, and our own script averages over energy, so counts and shares are approximate.", "A shell's centre is the mean energy of the middle 80% of its filled states, over all its element's atoms, and its marks are the means around their 10% and 90% points. Its count includes its share of the bonds, so a formally empty shell has one too.", "Energies are from the Fermi level, and states are counted down to −12 eV, or −17 for Ba 5p and Al 3p. A shell may have gaps between its marks, so its centre is a mean and needn't be a level. Weight in a distant band can pull a mark far out, and the centre too.", "Densities of states are of both spins, and are converged to about 5%, except beside narrow peaks and in dips. Those at the Fermi level are averaged over about 0.1 eV, so beside a steep edge they take in its tail.", "The rest of the states lies in shells that aren't named, such as most elements' outer s, or in no orbital, as between the atoms. Most metals' empty p shells aren't projected on, so their neighbours' counts and shares take in part of that weight.", "The empty d shell of Ba is projected on for the shares, and not for the counts.", "The d shell of Ba is wide enough to take in part of the neighbours' states, so its weight at the Fermi level can be too high.", "These states are calculated without spin–orbit coupling, which would split Ba 5p."], "structure": {"cell": {"a": 7.771, "b": 4.002, "c": 8.016}, "sites": [["Ba", "2e", 0.25, 0, 0.4144], ["Ni", "2e", 0.25, 0, 0.8484], ["Al", "2a", 0, 0, 0], ["Al", "2f", 0.25, 0.5, 0.0567], ["Al", "4j", 0.0745, 0.5, 0.761]], "relaxed_in": "r²SCAN", "starting_structure": "a calculated one from the Alexandria database"}, "values": {"filled_shells": {"Ba 5p": {"electrons_per_atom": 5.9, "centre_eV": -13.82, "lower_mark_eV": -14.1, "upper_mark_eV": -13.1}, "Ni 3d": {"electrons_per_atom": 8.9, "centre_eV": -2.69, "lower_mark_eV": -3.9, "upper_mark_eV": -1.5}, "Al 3p": {"electrons_per_atom": 2.4, "centre_eV": -3.38, "lower_mark_eV": -8.1, "upper_mark_eV": -0.8}}, "states_at_the_fermi_level_per_eV_per_atom": 0.3, "mean_states_per_eV_per_atom_in_ranges_from_the_fermi_level": {"−1.5 to 0 eV": 0.42, "−0.3 to 0 eV": 0.28, "0 to 0.3 eV": 0.3, "0 to 1.5 eV": 0.39}, "shares_at_the_fermi_level_percent": {"Al 3p": 48, "Ba 5d": 20, "Ni 3d": 14, "the rest": 18}, "states_at_the_fermi_level_per_eV_per_atom_of_its_element": {"Ba 5d": 0.36, "Ni 3d": 0.25, "Al 3p": 0.21}}, "ground_state": {"method": "r²SCAN", "program": "our DFT code", "energy_above_hull_meV_per_atom": 24, "magnetic_order": "none"}, "notes_on_the_results": {"notes": ["Within 1.5 eV of the Fermi level the density of states, per eV and atom and averaged over about 0.1 eV, is highest (0.65) at the lower end of that range. Within 1.5 eV of the Fermi level it is lowest (0.26) at −0.35 eV."]}, "run_times": {"this_property": ["Our DFT code, r²SCAN single point with density of states, 2 runs (12 atoms, 225 k-points, 1,152-point k-mesh for the density of states): 23 to 24 s each on 16 vCPUs (AMD EPYC).", "Of these, the runs added for the analysis of the shells (methods run: r²SCAN) used 6.4 vCPU-minutes.", "Of these, the runs added for the analysis of the Fermi level (methods run: r²SCAN) used 6.1 vCPU-minutes.", "A calculation may also rest on runs that weren't added for it."]}}